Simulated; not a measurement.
{"formula": "YPt2Si2", "space_group": "P4/nmm", "property": "phonon spectrum", "method": {"name": "harmonic phonons by finite displacements in r²SCAN", "program": "The DFT code for the forces and phonopy 4.13 for the interpolation, with our own scripts for the force constants and sums", "known_error": "In our tests on crystals that r²SCAN makes metals without moments, the entropy at 298 K was typically 2% from the measured one and at worst 13% too low (13 crystals), the highest optical frequency at Γ, without any longitudinal shift, typically 4% and at worst 14% (14), and the zone's boundary wasn't tested."}, "notes": ["The force constants are from frozen waves at 6 distinct wavevectors, on a superlattice that is at least 8 Å across.", "The electrons are smeared by 0.15 eV, which weakens any anomaly that comes from the Fermi surface.", "On a superlattice under 10 Å across the displacements may be off by 5% or more, since it has few of the long waves on which they rest.", "The sums over the modes are given whether or not the crystal survives to each temperature, and leave out anharmonicity, thermal expansion and the electrons' part.", "The k-points can move a metal's low modes far: in our tests a denser mesh raised one by half in one metal, and made a large imaginary one real in another.", "An instability that the Fermi surface causes between the calculated wavevectors could be missed, as could a weak one to a uniform strain.", "The Debye temperature is that of a Debye spectrum with the same mean frequency, and can lie far from the usual one, which rests on the sound waves.", "The dispersion's lines are in the reciprocal axes of the conventional cell, and run from Γ up to the wave that doubles the primitive cell. A point with * is interpolated, which is least sure for the lowest branches, and can make a real mode imaginary. On a superlattice under 10 Å across, a low mode with * can be off by half or more, as one was in our test of HfVGe.", "The values leave out spin–orbit coupling."], "structure": {"origin_choice": 2, "cell": {"a": 4.171, "c": 9.859}, "sites": [["Y", "2c", 0.25, 0.25, 0.2529], ["Pt", "2a", 0.75, 0.25, 0], ["Pt", "2c", 0.25, 0.25, 0.6243], ["Si", "2b", 0.75, 0.25, 0.5], ["Si", "2c", 0.25, 0.25, 0.8663]], "relaxed_in": "r²SCAN", "starting_structure": "a calculated one from the Materials Project"}, "values": {"has_imaginary_modes": false, "highest_frequency_cm-1": 397, "optical_frequencies_at_gamma_cm-1": [67, 67, 69, 80, 80, 97, 97, 121, 123, 123, 129, 134, 134, 138, 146, 284, 284, 293, 300, 300, 315, 315, 334, 352, 352, 382, 393], "frequencies_at_zone_boundary_cm-1": {"Z": [41, 41, 42, 42, 70, 70, 84, 87, 87, 97, 97, 120, 125, 125, 133, 133, 141, 155, 284, 286, 286, 299, 299, 315, 315, 334, 350, 350, 375, 397], "X": [58, 58, 69, 69, 75, 75, 85, 85, 96, 96, 126, 126, 131, 131, 142, 142, 145, 145, 288, 288, 288, 288, 315, 315, 328, 328, 354, 354, 380, 380], "R": [58, 58, 63, 63, 74, 74, 87, 87, 99, 99, 130, 130, 132, 132, 140, 140, 145, 145, 288, 288, 288, 288, 316, 316, 328, 328, 352, 352, 381, 381], "M": [74, 74, 74, 74, 77, 77, 98, 98, 124, 124, 130, 130, 132, 132, 145, 145, 150, 150, 284, 284, 286, 286, 298, 298, 326, 326, 358, 358, 369, 369], "A": [77, 77, 77, 77, 82, 82, 86, 86, 123, 123, 126, 126, 132, 132, 148, 148, 151, 151, 284, 284, 289, 289, 298, 298, 326, 326, 358, 358, 370, 370]}, "dispersion_cm-1": {"(ζ, 0, 0)": {"ζ = 0": [0, 0, 0, 67, 67, 69, 80, 80, 97, 97, 121, 123, 123, 129, 134, 134, 138, 146, 284, 284, 293, 300, 300, 315, 315, 334, 352, 352, 382, 393], "ζ = 1/4*": [34, 48, 66, 67, 73, 75, 86, 89, 91, 99, 123, 126, 129, 130, 134, 134, 137, 146, 282, 284, 296, 297, 298, 318, 330, 334, 344, 354, 380, 387], "ζ = 1/2": [58, 58, 69, 69, 75, 75, 85, 85, 96, 96, 126, 126, 131, 131, 142, 142, 145, 145, 288, 288, 288, 288, 315, 315, 328, 328, 354, 354, 380, 380]}, "(ζ, ζ, 0)": {"ζ = 0": [0, 0, 0, 67, 67, 69, 80, 80, 97, 97, 121, 123, 123, 129, 134, 134, 138, 146, 284, 284, 293, 300, 300, 315, 315, 334, 352, 352, 382, 393], "ζ = 1/4*": [52, 61, 69, 72, 77, 82, 90, 102, 104, 109, 113, 129, 132, 132, 133, 136, 141, 144, 282, 283, 293, 294, 297, 324, 328, 331, 342, 357, 376, 381], "ζ = 1/2": [74, 74, 74, 74, 77, 77, 98, 98, 124, 124, 130, 130, 132, 132, 145, 145, 150, 150, 284, 284, 286, 286, 298, 298, 326, 326, 358, 358, 369, 369]}, "(0, 0, ζ)": {"ζ = 0": [0, 0, 0, 67, 67, 69, 80, 80, 97, 97, 121, 123, 123, 129, 134, 134, 138, 146, 284, 284, 293, 300, 300, 315, 315, 334, 352, 352, 382, 393], "ζ = 1/4*": [21, 21, 40, 58, 58, 69, 84, 84, 97, 97, 107, 124, 124, 125, 134, 134, 139, 152, 285, 285, 288, 300, 300, 315, 315, 334, 351, 351, 378, 395], "ζ = 1/2": [41, 41, 42, 42, 70, 70, 84, 87, 87, 97, 97, 120, 125, 125, 133, 133, 141, 155, 284, 286, 286, 299, 299, 315, 315, 334, 350, 350, 375, 397]}}, "density_of_states": {"bin_width_cm-1": 20, "percent_of_modes": [0, 1, 4, 13, 11, 5, 18, 8, 0, 0, 0, 0, 0, 0, 15, 4, 8, 6, 4, 2]}, "mean_frequency_cm-1": 192, "mean_frequency_by_element_cm-1": {"Y": 130, "Pt": 104, "Si": 309}, "debye_temperature_of_the_mean_frequency_K": 368, "widest_gap_cm-1": 127, "branch_groups": [{"branches": 18, "range_cm-1": [0, 155], "kinetic_energy_percent": {"Pt": 63, "Y": 33}}, {"branches": 10, "range_cm-1": [282, 358], "kinetic_energy_percent": {"Si": 93}}, {"branches": 2, "range_cm-1": [369, 397], "kinetic_energy_percent": {"Si": 97}}], "zero_point_energy_meV_per_atom": 35.6, "vibrational_free_energy_meV_per_atom": {"50 K": 35, "100 K": 31, "200 K": 12, "298 K": -17, "600 K": -149, "1000 K": -382}, "vibrational_entropy_J_per_K_mol_atoms": {"50 K": 4.1, "100 K": 11.8, "200 K": 24.2, "298 K": 32.9, "600 K": 49.5, "1000 K": 62.1}, "isochoric_heat_capacity_J_per_K_mol_atoms": {"50 K": 7.8, "100 K": 14.5, "200 K": 20.7, "298 K": 22.8, "600 K": 24.4, "1000 K": 24.7}, "isochoric_specific_heat_at_298_K_J_per_g_K": 0.213, "mean_on_site_force_constant_N_per_m": {"Y": 93, "Pt": 168, "Si": 166}, "rms_displacement_along_one_axis_at_298_K_Å": {"Y": 0.078, "Pt": 0.078, "Si": 0.078}, "rms_displacement_along_one_axis_at_0_K_Å": {"Y": 0.039, "Pt": 0.032, "Si": 0.047}, "rms_displacement_by_axis_at_298_K_Å": {"Y": {"c": 0.079, "perpendicular to c": 0.077}, "Pt": {"c": 0.078, "perpendicular to c": 0.078}, "Si": {"c": 0.074, "perpendicular to c": 0.08}}}, "ground_state": {"method": "r²SCAN", "program": "dft", "energy_above_hull_meV_per_atom": 0, "magnetic_order": "none"}, "notes_on_the_results": {"notes": ["The zone's boundary is listed only where a wave doubles the cell. The softest mode there has 85% of its kinetic energy on Pt, and moves the atoms mostly perpendicular to c. Pt moves furthest."]}, "run_times": {"this_property": ["r²SCAN single point (10 atoms, 512 k-points): 21 s on 4 vCPUs (Intel Xeon).", "r²SCAN single point, 30 runs: from 32 s (10 atoms, 512 k-points) to 1.9 min (20 atoms, 256 k-points) on 16 vCPUs, summing to 34 min.", "phonopy, phonon spectrum and thermal properties from given force constants (10 atoms): 1 s on 4 vCPUs (AMD EPYC).", "phonopy, phonon density of states from given force constants (10 atoms): 1 s on 4 vCPUs (AMD EPYC).", "phonopy, phonon dispersion from given force constants (10 atoms): 2 s on 4 vCPUs (AMD EPYC).", "Together these used 9.2 vCPU-hours."]}}